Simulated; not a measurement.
{"formula": "CuAsO4", "space_group": "C2/m", "property": "spin–orbit splittings at the band edges", "method": {"name": "r²SCAN with spin–orbit coupling", "program": "dft", "known_error": "In our tests on 11 semiconductors with no atom heavier than tellurium, r²SCAN's split-off energies were typically 5% under the measured ones (in Carrier and Wei, arXiv:cond-mat/0403409), while its gaps are usually too narrow, and its spin splittings have had only one test against measurement (Sakano et al., arXiv:1205.3005)."}, "notes": ["The bands, and so the gap, were made self-consistent with spin–orbit coupling, with no atom moved.", "The crystal has an inversion, which with time reversal keeps every level twofold, so no band's spins are split.", "Coordinates of k are in the reciprocal axes of the conventional cell.", "The remaining notes are on the crystal's structure and ground state.", "In our tests on oxides and fluorides of Cu or Ag that is beyond divalent, the gap in r²SCAN+rVV10 was typically 45 to 65% narrower than HSE06's, which may itself be too wide."], "caution": "The crystal's structure or ground state is in some doubt; see the notes after the results.", "values": {"r²SCAN_gap_without_the_coupling_eV": 0.78, "r²SCAN_gap_with_the_coupling_eV": 0.78, "valence_top_at": "zone-boundary point k = (1, 0, 0)", "conduction_bottom_at": "near k = (0.02, 0.52, 0)", "valence_spin_splitting_meV": 0, "valence_spin_splitting_coefficient_α_eV_Å": 0, "conduction_spin_splitting_meV": 0, "conduction_spin_splitting_coefficient_α_eV_Å": 0}, "structure": {"cell": {"a": 9.242, "b": 2.711, "c": 5.917, "beta": 122.2}, "sites": [["Cu", "2a", 0, 0, 0], ["As", "2d", 0, 0.5, 0.5], ["O", "4i", 0.1514, 0, 0.586], ["O", "4i", 0.4394, 0, 0.1384]], "relaxed_in": "r²SCAN+rVV10", "starting_structure": "a calculated one from the Alexandria database"}, "ground_state": {"method": "r²SCAN+rVV10", "program": "dft", "energy_above_hull_meV_per_atom": 95, "magnetic_order": "none"}, "notes_on_the_results": {"notes": ["Without the coupling, neither edge is a threefold level that lies clear of the other bands, so no split-off energy is given.", "The remaining notes are on the crystal's structure and ground state.", "Another structure of this formula, one built by analogy with a form of AuAsO₄, in space group C2/c, lies 16 meV per atom below the crystal."]}, "run_times": {"this_property": ["r²SCAN single point, 2 runs (6 atoms): 6 s (144 k-points) and 8 s (675 k-points) on 4 vCPUs (AMD EPYC).", "r²SCAN single point with band energies, 3 runs (6 atoms, 400 k-points): from 7 s (bands at 33 k-points) to 16 s (bands at 498 k-points) on 4 vCPUs (AMD EPYC), summing to 31 s.", "r²SCAN+SOC single point with band energies (6 atoms, 240 k-points, with a search for the band edges over many further k-points): 9 s on 16 vCPUs (AMD EPYC).", "Together these used 5.4 vCPU-minutes."]}}